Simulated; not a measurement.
{"formula": "Ni4CuSi", "space_group": "C2/m", "property": "plasma frequency and Fermi velocity", "method": {"name": "r²SCAN", "program": "The DFT code and BoltzTraP2 26.3.1", "known_error": "In our tests on 28 metals, its plasma frequencies missed the measured ones by 13% in the median and were mostly too high, most of all in the magnets Fe and FeSn, at 1.7 and 2.6 times the measured."}, "notes": ["BoltzTraP2 interpolated the bands from 908 irreducible k-points. The sums over the Fermi surface are at 300 K, without spin–orbit coupling. The plasma frequency is Drude's, unscreened. All electrons are taken to have one mean free path λ, which isn't calculated. Correlations that make electrons heavier are left out."], "structure": {"cell": {"a": 8.366, "b": 2.565, "c": 6.459, "beta": 112.82}, "sites": [["Ni", "4i", 0.33, 0, 0.1796], ["Ni", "4i", 0.3468, 0, 0.658], ["Cu", "2a", 0, 0, 0], ["Si", "2c", 0, 0, 0.5]], "relaxed_in": "r²SCAN", "starting_structure": "a calculated one from the Alexandria database"}, "values": {"plasma_frequency_eV": 5.0, "rms_fermi_velocity_1e5_m_per_s": 4.12, "resistivity_times_mean_free_path_1e-16_ohm_m2": 8.47, "lowest_plasma_frequency_eV": 4.66, "highest_plasma_frequency_eV": 5.3, "resistivity_times_mean_free_path_along_best_axis_1e-16_ohm_m2": 7.32, "resistivity_times_mean_free_path_along_worst_axis_1e-16_ohm_m2": 10.1}, "ground_state": {"method": "r²SCAN", "program": "dft", "energy_above_hull_meV_per_atom": 94, "magnetic_order": "none"}, "notes_on_the_results": {"notes": ["The plasma frequency is 5.30 eV along b, 5.02 along a and 4.66 normal to the ab plane, with a root mean square of 5.00. On their own k-mesh, these sums have 0.60 states per eV and atom at the Fermi level.", "The resistivity times λ is 7.32 × 10⁻¹⁶ Ω m² along b, 8.44 at 7° from the normal to the bc plane and 10.1 at 7° from c, with a harmonic mean of 8.47."]}, "run_times": {"this_property": ["r²SCAN single point with band energies, 2 runs (6 atoms, 735 k-points): 15 s (bands at 314 k-points) and 15 s (bands at 320 k-points) on 4 vCPUs (AMD EPYC).", "r²SCAN single point with band energies (6 atoms, 735 k-points, bands at 908 k-points): 7 s on 16 vCPUs (AMD EPYC).", "BoltzTraP2, band interpolation and Boltzmann transport, 2 runs (6 atoms, 8 bands): 7 s (314 irreducible k-points) and 7 s (908 irreducible k-points) on 4 vCPUs (AMD EPYC).", "Together these used 4.8 vCPU-minutes."]}}